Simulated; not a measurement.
{"material": "TiAl(101) on In₂O₃(110) (bixbyite structure)", "family": "metal films on ceramics with which they would react", "design": {"metal": "TiAl(101)", "substrate": "In2O3(110)"}, "interface": "TiAl(101) on In₂O₃(110) (bixbyite structure)", "metal_structure": "L1₀", "model": "A clean film on a clean face, at 0 K. It is strained to a common cell with at least six of its atoms to a layer, and never to a smaller one or a multiple of that, even where the two lattices match, so it usually meets the face at many different sites. The work of adhesion is the work to part them, or twice the metal's surface energy if that is less. The contact angle follows from it by the Young–Dupré equation.", "method": "r²SCAN+rVV10 with PAW at 450 eV, in the DFT code. The learned potential PET-MAD searched for the face's reconstruction and the film's placing, and DFT relaxed the lowest that it found, with the ceramic's lower half held and the film's outer layers rigid. There is no dipole correction. Each material's crystal and surface energy, and an insulator's band edges, were calculated once beforehand, and aren't among this design's timed runs.", "check_against_measurements": {"summary": "This method failed its check. On 45 pairs that would react, changes in the work of adhesion were 1.3 J/m² from those of liquid drops, mostly read at second hand, where 0.45 was allowed and predicting none gives 0.94. Under half of the large changes had the right sign. The drops' works were divided by 0.78, for temperature. A real drop lies on the products of its reaction, while this film lies on the unreacted crystal. The angle was not scored, and the height and any barrier are unchecked.", "properties": {}}, "warnings": ["A barrier below about 1 eV may be no barrier at all, since r²SCAN's Fermi level stops near its own conduction edge, which lies up to 0.8 eV below HSE06's.", "The film is perfectly ordered, and none of its elements is let gather at a face. Its contact angle is only formal."], "caution": "Some of these results are doubtful; see the notes after them.", "work_of_adhesion_J_per_m2": 3.12, "work_to_part_J_per_m2": 3.12, "work_to_part_before_sides_relax_J_per_m2": 7.67, "work_to_part_by_PET_MAD_J_per_m2": 2.82, "given_back_as_sides_relax_J_per_m2": {"film": 0.77, "ceramic": 3.79}, "contact_angle_degrees": 58, "metal_surface_energy_J_per_m2": 2.05, "ceramic_surface_energy_mean_of_both_faces_J_per_m2": 1.53, "first_layer_above_highest_ceramic_atom_angstrom": 0.61, "first_layer_to_nearest_ceramic_atom": {"Al–O": {"least_angstrom": 1.78, "mean_angstrom": 2.55, "film_atoms": 10, "film_atoms_near_the_least": 5, "near_means_within_angstrom": 0.35}, "Al–In": {"least_angstrom": 2.6, "mean_angstrom": 2.9, "film_atoms": 10, "film_atoms_near_the_least": 6, "near_means_within_angstrom": 0.35}, "Ti–O": {"least_angstrom": 1.82, "mean_angstrom": 1.92, "film_atoms": 10, "film_atoms_near_the_least": 10, "near_means_within_angstrom": 0.35}, "Ti–In": {"least_angstrom": 2.86, "mean_angstrom": 3.18, "film_atoms": 10, "film_atoms_near_the_least": 7, "near_means_within_angstrom": 0.35}}, "in_the_top_angstrom_of_a_cell_of_the_bare_face": "6 O and 4 In", "area_angstrom2": 145.1, "film_principal_strains": [0.0267, 0.0209], "angle_as_laid_between_film_shortest_in_plane_bond_and_face_shortest_repeat_degrees": 35.3, "k_mesh": [3, 2, 1], "electron_barrier_with_HSE06_edges_eV": -0.55, "ceramic_HSE06_gap_on_its_mesh_eV": 2.65, "barrier_range_over_the_middle_atoms_eV": 0.76, "barrier_definition": "The bulk's HSE06 conduction edge, lined up on the electrostatic potential at the slab's middle atoms, less the slab's r²SCAN+rVV10 Fermi level. The range is the span of those atoms' line-ups. That span is between single sites of a thin, relaxed slab, and isn't the mean's error. In 173 test designs the innermost atoms alone moved the mean by at most about 0.25 eV.", "bulk_HSE06_and_r2SCAN_edges_seconds_on_16_CPUs": 905, "crystals": ["TiAl is indexed in P4/mmm, with a = 2.806 Å, c = 4.057 Å, as DFT relaxed it. It started from the Materials Project's entry mp-1953, which PET-MAD relaxed first."], "structure_relaxed_by_PET_MAD": {"cell_angstrom": [[5.848, 8.27, 0.0], [-11.695, 8.27, 0.0], [0.0, 0.0, 33.232]], "elements": ["O", "O", "O", "O", "In", "In", "O", "O", "In", "In", "In", "In", "O", "O", "In", "In", "O", "O", "O", "O", "In", "In", "O", "O", "O", "O", "O", "O", "In", "In", "In", "In", "O", "O", "O", "O", "O", "O", "In", "In", "O", "O", "O", "O", "In", "In", "O", "O", "In", "In", "In", "In", "O", "O", "In", "In", "O", "O", "O", "O", "In", "In", "O", "O", "O", "O", "O", "O", "In", "In", "In", "In", "O", "O", "O", "O", "O", "O", "In", "In", "O", "O", "O", "O", "In", "In", "O", "O", "In", "In", "In", "In", "O", "O", "In", "In", "O", "O", "O", "O", "In", "In", "O", "O", "O", "O", "O", "O", "In", "In", "In", "In", "O", "O", "O", "O", "O", "O", "In", "In", "O", "O", "O", "O", "In", "In", "O", "O", "In", "In", "In", "In", "O", "O", "In", "In", "O", "O", "O", "O", "In", "In", "O", "O", "O", "O", "O", "O", "In", "In", "In", "In", "O", "O", "O", "O", "O", "O", "In", "In", "Ti", "Ti", "Ti", "Ti", "Ti", "Ti", "Ti", "Ti", "Ti", "Ti", "Al", "Al", "Al", "Al", "Al", "Al", "Al", "Al", "Al", "Al", "Ti", "Ti", "Ti", "Ti", "Ti", "Ti", "Ti", "Ti", "Ti", "Ti", "Al", "Al", "Al", "Al", "Al", "Al", "Al", "Al", "Al", "Al", "Ti", "Ti", "Ti", "Ti", "Ti", "Ti", "Ti", "Ti", "Ti", "Ti", "Al", "Al", "Al", "Al", "Al", "Al", "Al", "Al", "Al", "Al", "Ti", "Ti", "Ti", "Ti", "Ti", "Ti", "Ti", "Ti", "Ti", "Ti", "Al", "Al", "Al", "Al", "Al", "Al", "Al", "Al", "Al", "Al"], "positions_angstrom": [[-5.221, 8.37, 5.5], [3.55, 8.37, 5.5], [-7.953, 10.324, 5.558], [0.818, 10.324, 5.558], [-10.026, 10.097, 5.794], [-1.255, 10.097, 5.794], [-5.594, 14.026, 5.714], [-2.67, 5.756, 5.714], [-7.319, 8.248, 5.914], [1.453, 8.248, 5.914], [-1.456, 4.133, 5.922], [-4.379, 12.403, 5.922], [-0.337, 2.392, 5.707], [-3.261, 10.662, 5.707], [4.131, 6.4, 6.093], [-4.64, 6.4, 6.093], [2.006, 6.178, 6.046], [-6.766, 6.178, 6.046], [-0.716, 8.102, 6.023], [-9.488, 8.102, 6.023], [-4.563, 9.436, 7.237], [-1.639, 1.166, 7.237], [-0.419, 5.175, 7.426], [-3.342, 13.445, 7.426], [1.941, 2.932, 7.524], [-0.983, 11.202, 7.524], [-5.404, 11.446, 7.482], [-2.48, 3.176, 7.482], [-7.52, 11.087, 7.577], [1.252, 11.087, 7.577], [-1.666, 6.943, 7.495], [-4.59, 15.213, 7.495], [-7.813, 13.185, 7.729], [-4.889, 4.915, 7.729], [-6.687, 9.05, 7.808], [2.084, 9.05, 7.808], [5.048, 7.526, 7.733], [-3.724, 7.526, 7.733], [1.675, 5.075, 7.827], [-7.096, 5.075, 7.827], [-9.633, 8.266, 9.02], [-0.861, 8.266, 9.02], [-3.616, 10.112, 9.082], [-0.692, 1.842, 9.082], [-1.258, 3.982, 9.168], [-4.182, 12.252, 9.168], [2.256, 6.555, 9.336], [-6.516, 6.555, 9.336], [1.457, 2.078, 9.428], [-1.467, 10.348, 9.428], [-7.294, 14.472, 9.388], [-4.37, 6.202, 9.388], [-5.154, 14.119, 9.417], [-2.23, 5.849, 9.417], [-7.517, 8.417, 9.639], [1.255, 8.417, 9.639], [-8.092, 10.565, 9.661], [0.68, 10.565, 9.661], [0.834, 4.162, 9.713], [-2.09, 12.432, 9.713], [-1.653, 7.364, 10.9], [-4.577, 15.634, 10.9], [-7.909, 13.163, 11.02], [-4.986, 4.893, 11.02], [-4.985, 11.644, 11.035], [-2.061, 3.374, 11.035], [4.91, 7.481, 11.066], [-3.862, 7.481, 11.066], [-4.188, 9.584, 11.177], [-1.264, 1.314, 11.177], [1.66, 5.449, 11.177], [-7.112, 5.449, 11.177], [-6.275, 9.175, 11.279], [2.497, 9.175, 11.279], [-10.742, 9.514, 11.336], [-1.97, 9.514, 11.336], [0.427, 7.261, 11.34], [-8.344, 7.261, 11.34], [-7.112, 11.231, 11.419], [-4.188, 2.961, 11.419], [0.722, 4.251, 12.69], [-2.237, 12.525, 12.67], [-1.962, 6.238, 12.705], [-4.903, 14.512, 12.725], [-7.102, 14.328, 12.717], [-4.186, 6.068, 12.692], [-8.307, 10.197, 12.987], [0.437, 10.184, 12.941], [-1.439, 4.138, 12.937], [-4.391, 12.406, 12.962], [-7.31, 8.278, 12.962], [1.47, 8.272, 12.948], [2.516, 6.373, 13.07], [-6.263, 6.374, 13.054], [1.295, 2.204, 13.177], [-1.661, 10.492, 13.185], [-3.887, 10.303, 13.262], [-0.934, 2.037, 13.245], [-6.533, 12.299, 13.401], [-3.586, 4.043, 13.399], [1.317, 5.322, 14.528], [-1.66, 13.598, 14.498], [-6.302, 9.246, 14.724], [2.494, 9.251, 14.63], [4.899, 6.936, 14.699], [-3.853, 7.049, 14.592], [0.469, 7.354, 14.704], [-8.353, 7.358, 14.666], [-1.627, 7.021, 14.685], [-4.583, 15.199, 14.764], [-7.444, 11.097, 14.87], [1.269, 11.07, 14.778], [-10.773, 9.053, 14.866], [-1.993, 9.108, 14.9], [-0.827, 4.94, 14.889], [-3.789, 13.138, 14.932], [2.127, 3.406, 14.96], [-0.823, 11.688, 14.924], [-4.219, 9.167, 15.009], [-1.288, 0.82, 14.948], [-6.589, 12.288, 16.661], [-3.837, 4.111, 16.525], [2.229, 5.939, 16.442], [-6.501, 6.011, 16.319], [1.67, 8.097, 16.353], [-7.181, 8.075, 16.39], [-0.87, 2.394, 16.428], [-3.719, 10.556, 16.633], [4.462, 6.155, 16.69], [-4.409, 6.193, 16.452], [-10.334, 10.387, 16.454], [-1.513, 10.43, 16.533], [-8.164, 9.939, 16.697], [0.626, 9.912, 16.537], [-4.323, 12.63, 16.919], [-1.73, 4.285, 16.614], [-2.242, 6.465, 16.788], [-5.099, 14.726, 16.935], [3.762, 8.204, 16.914], [-5.002, 8.162, 16.996], [-7.605, 11.248, 18.338], [-5.014, 3.061, 18.198], [-11.024, 9.273, 18.191], [-1.595, 9.163, 18.33], [0.912, 7.522, 18.43], [-6.968, 8.493, 19.843], [1.828, 3.328, 18.183], [-1.903, 11.259, 19.846], [1.67, 5.42, 18.441], [-7.456, 5.029, 18.152], [-4.018, 9.35, 18.413], [-1.489, 1.353, 18.316], [-0.75, 4.722, 18.454], [-4.019, 12.907, 19.826], [3.923, 5.719, 18.782], [-4.578, 6.756, 19.837], [-5.557, 11.008, 19.886], [-3.202, 3.693, 20.088], [-1.295, 7.045, 18.539], [-9.718, 7.447, 18.402], [-0.49, 15.165, 20.654], [2.223, 19.352, 20.669], [-2.837, 16.96, 20.806], [0.186, 21.086, 20.858], [-4.754, 18.706, 19.654], [-2.123, 22.685, 20.558], [-7.126, 20.437, 20.066], [-4.586, 24.326, 20.361], [-9.702, 21.88, 20.87], [-7.034, 26.072, 20.273], [-0.85, 12.345, 20.933], [2.135, 16.393, 20.958], [-3.135, 14.071, 20.941], [-0.333, 17.995, 20.98], [-5.453, 15.761, 20.943], [-2.494, 19.771, 21.037], [-7.848, 17.202, 20.897], [-4.76, 21.465, 21.049], [-10.137, 18.856, 20.844], [-7.207, 23.154, 21.108], [-2.486, 12.484, 23.19], [0.496, 16.605, 23.146], [-4.808, 14.19, 23.188], [-1.872, 18.264, 23.193], [-7.145, 15.768, 23.161], [-4.254, 19.862, 23.117], [-9.443, 17.422, 23.1], [-6.572, 21.532, 23.104], [-11.753, 19.11, 23.092], [-8.887, 23.191, 23.217], [0.178, 13.729, 23.111], [3.152, 17.877, 23.043], [-2.134, 15.395, 23.11], [0.764, 19.532, 23.15], [-4.512, 17.047, 23.101], [-1.593, 21.187, 23.107], [-6.856, 18.669, 22.999], [-3.907, 22.845, 23.076], [-9.181, 20.302, 23.18], [-6.204, 24.533, 23.05], [-1.504, 13.827, 25.424], [1.42, 17.962, 25.424], [-3.843, 15.481, 25.424], [-0.919, 19.616, 25.424], [-6.182, 17.135, 25.424], [-3.258, 21.27, 25.424], [-8.521, 18.789, 25.424], [-5.597, 22.924, 25.424], [-10.86, 20.443, 25.424], [-7.936, 24.578, 25.424], [1.128, 15.067, 25.424], [4.051, 19.202, 25.424], [-1.212, 16.721, 25.424], [1.712, 20.856, 25.424], [-3.551, 18.375, 25.424], [-0.627, 22.51, 25.424], [-5.89, 20.029, 25.424], [-2.966, 24.164, 25.424], [-8.229, 21.683, 25.424], [-5.305, 25.818, 25.424], [-0.558, 15.165, 27.732], [2.366, 19.3, 27.732], [-2.897, 16.819, 27.732], [0.027, 20.954, 27.732], [-5.236, 18.473, 27.732], [-2.312, 22.608, 27.732], [-7.575, 20.127, 27.732], [-4.651, 24.262, 27.732], [-9.914, 21.781, 27.732], [-6.99, 25.916, 27.732], [-0.85, 12.27, 27.732], [2.074, 16.405, 27.732], [-3.189, 13.924, 27.732], [-0.265, 18.059, 27.732], [-5.528, 15.578, 27.732], [-2.604, 19.713, 27.732], [-7.867, 17.232, 27.732], [-4.944, 21.367, 27.732], [-10.206, 18.886, 27.732], [-7.283, 23.021, 27.732]]}, "structure_relaxed_by_DFT": {"cell_angstrom": [[5.848, 8.27, 0.0], [-11.695, 8.27, 0.0], [0.0, 0.0, 33.232]], "elements": ["O", "O", "O", "O", "In", "In", "O", "O", "In", "In", "In", "In", "O", "O", "In", "In", "O", "O", "O", "O", "In", "In", "O", "O", "O", "O", "O", "O", "In", "In", "In", "In", "O", "O", "O", "O", "O", "O", "In", "In", "O", "O", "O", "O", "In", "In", "O", "O", "In", "In", "In", "In", "O", "O", "In", "In", "O", "O", "O", "O", "In", "In", "O", "O", "O", "O", "O", "O", "In", "In", "In", "In", "O", "O", "O", "O", "O", "O", "In", "In", "O", "O", "O", "O", "In", "In", "O", "O", "In", "In", "In", "In", "O", "O", "In", "In", "O", "O", "O", "O", "In", "In", "O", "O", "O", "O", "O", "O", "In", "In", "In", "In", "O", "O", "O", "O", "O", "O", "In", "In", "O", "O", "O", "O", "In", "In", "O", "O", "In", "In", "In", "In", "O", "O", "In", "In", "O", "O", "O", "O", "In", "In", "O", "O", "O", "O", "O", "O", "In", "In", "In", "In", "O", "O", "O", "O", "O", "O", "In", "In", "Ti", "Ti", "Ti", "Ti", "Ti", "Ti", "Ti", "Ti", "Ti", "Ti", "Al", "Al", "Al", "Al", "Al", "Al", "Al", "Al", "Al", "Al", "Ti", "Ti", "Ti", "Ti", "Ti", "Ti", "Ti", "Ti", "Ti", "Ti", "Al", "Al", "Al", "Al", "Al", "Al", "Al", "Al", "Al", "Al", "Ti", "Ti", "Ti", "Ti", "Ti", "Ti", "Ti", "Ti", "Ti", "Ti", "Al", "Al", "Al", "Al", "Al", "Al", "Al", "Al", "Al", "Al", "Ti", "Ti", "Ti", "Ti", "Ti", "Ti", "Ti", "Ti", "Ti", "Ti", "Al", "Al", "Al", "Al", "Al", "Al", "Al", "Al", "Al", "Al"], "positions_angstrom": [[-5.221, 8.37, 5.5], [3.55, 8.37, 5.5], [-7.953, 10.324, 5.558], [0.818, 10.324, 5.558], [-10.026, 10.097, 5.794], [-1.255, 10.097, 5.794], [-5.594, 14.026, 5.714], [-2.67, 5.756, 5.714], [-7.319, 8.248, 5.914], [1.453, 8.248, 5.914], [-1.456, 4.133, 5.922], [-4.379, 12.403, 5.922], [-0.337, 2.392, 5.707], [-3.261, 10.662, 5.707], [4.131, 6.4, 6.093], [-4.64, 6.4, 6.093], [2.006, 6.178, 6.046], [-6.766, 6.178, 6.046], [-0.716, 8.102, 6.023], [-9.488, 8.102, 6.023], [-4.563, 9.436, 7.237], [-1.639, 1.166, 7.237], [-0.419, 5.175, 7.426], [-3.342, 13.445, 7.426], [1.941, 2.932, 7.524], [-0.983, 11.202, 7.524], [-5.404, 11.446, 7.482], [-2.48, 3.176, 7.482], [-7.52, 11.087, 7.577], [1.252, 11.087, 7.577], [-1.666, 6.943, 7.495], [-4.59, 15.213, 7.495], [-7.813, 13.185, 7.729], [-4.889, 4.915, 7.729], [-6.687, 9.05, 7.808], [2.084, 9.05, 7.808], [5.048, 7.526, 7.733], [-3.724, 7.526, 7.733], [1.675, 5.075, 7.827], [-7.096, 5.075, 7.827], [-9.633, 8.266, 9.02], [-0.861, 8.266, 9.02], [-3.616, 10.112, 9.082], [-0.692, 1.842, 9.082], [-1.258, 3.982, 9.168], [-4.182, 12.252, 9.168], [2.256, 6.555, 9.336], [-6.516, 6.555, 9.336], [1.457, 2.078, 9.428], [-1.467, 10.348, 9.428], [-7.294, 14.472, 9.388], [-4.37, 6.202, 9.388], [-5.154, 14.119, 9.417], [-2.23, 5.849, 9.417], [-7.517, 8.417, 9.639], [1.255, 8.417, 9.639], [-8.092, 10.565, 9.661], [0.68, 10.565, 9.661], [0.834, 4.162, 9.713], [-2.09, 12.432, 9.713], [-1.653, 7.364, 10.9], [-4.577, 15.634, 10.9], [-7.909, 13.163, 11.02], [-4.986, 4.893, 11.02], [-4.985, 11.644, 11.035], [-2.061, 3.374, 11.035], [4.91, 7.481, 11.066], [-3.862, 7.481, 11.066], [-4.188, 9.584, 11.177], [-1.264, 1.314, 11.177], [1.66, 5.449, 11.177], [-7.112, 5.449, 11.177], [-6.275, 9.175, 11.279], [2.497, 9.175, 11.279], [-10.742, 9.514, 11.336], [-1.97, 9.514, 11.336], [0.427, 7.261, 11.34], [-8.344, 7.261, 11.34], [-7.112, 11.231, 11.419], [-4.188, 2.961, 11.419], [0.715, 4.248, 12.662], [-2.243, 12.515, 12.647], [-1.966, 6.24, 12.688], [-4.902, 14.502, 12.701], [-7.101, 14.322, 12.72], [-4.186, 6.065, 12.695], [-8.307, 10.201, 12.961], [0.426, 10.184, 12.916], [-1.439, 4.137, 12.94], [-4.393, 12.397, 12.973], [-7.307, 8.282, 12.978], [1.466, 8.271, 12.95], [2.515, 6.367, 13.046], [-6.265, 6.366, 13.028], [1.299, 2.206, 13.187], [-1.671, 10.481, 13.199], [-3.9, 10.288, 13.255], [-0.934, 2.033, 13.224], [-6.535, 12.29, 13.391], [-3.593, 4.033, 13.373], [1.306, 5.317, 14.514], [-1.663, 13.594, 14.484], [-6.325, 9.227, 14.726], [2.499, 9.251, 14.59], [4.907, 6.936, 14.662], [-3.868, 7.043, 14.572], [0.452, 7.346, 14.673], [-8.358, 7.341, 14.628], [-1.643, 7.021, 14.687], [-4.578, 15.2, 14.756], [-7.444, 11.1, 14.877], [1.261, 11.062, 14.763], [-10.763, 9.052, 14.856], [-2.01, 9.104, 14.905], [-0.839, 4.94, 14.866], [-3.79, 13.129, 14.92], [2.108, 3.404, 14.928], [-0.843, 11.675, 14.894], [-4.246, 9.161, 15.026], [-1.281, 0.821, 14.933], [-6.556, 12.317, 16.649], [-3.859, 4.088, 16.485], [2.224, 5.922, 16.402], [-6.505, 5.984, 16.28], [1.68, 8.074, 16.315], [-7.252, 8.06, 16.431], [-0.867, 2.392, 16.399], [-3.72, 10.557, 16.645], [4.473, 6.163, 16.659], [-4.425, 6.181, 16.432], [-10.332, 10.394, 16.461], [-1.512, 10.431, 16.534], [-8.146, 10.021, 16.669], [0.616, 9.876, 16.477], [-4.305, 12.66, 16.929], [-1.754, 4.269, 16.581], [-2.262, 6.457, 16.768], [-5.085, 14.757, 16.898], [3.77, 8.205, 16.848], [-4.997, 8.153, 16.979], [-7.609, 11.32, 18.316], [-4.962, 2.948, 18.166], [-11.04, 9.283, 18.201], [-1.619, 9.14, 18.308], [0.918, 7.526, 18.366], [-6.956, 8.507, 19.803], [1.822, 3.307, 18.186], [-1.874, 11.263, 19.84], [1.643, 5.4, 18.41], [-7.391, 4.92, 18.126], [-3.981, 9.304, 18.39], [-1.539, 1.362, 18.274], [-0.704, 4.724, 18.355], [-4.004, 12.901, 19.85], [3.893, 5.811, 18.712], [-4.561, 6.774, 19.795], [-5.506, 11.002, 19.856], [-3.173, 3.705, 20.077], [-1.279, 7.036, 18.511], [-9.618, 7.492, 18.309], [-0.506, 15.138, 20.606], [2.234, 19.326, 20.626], [-2.79, 16.964, 20.819], [0.185, 21.089, 20.86], [-4.816, 18.704, 19.68], [-2.107, 22.727, 20.488], [-7.098, 20.521, 20.007], [-4.561, 24.415, 20.251], [-9.688, 21.889, 20.846], [-7.028, 26.037, 20.295], [-0.815, 12.318, 20.903], [2.106, 16.378, 20.927], [-3.137, 14.102, 20.881], [-0.302, 17.999, 20.923], [-5.411, 15.79, 20.9], [-2.483, 19.822, 20.988], [-7.809, 17.24, 20.886], [-4.747, 21.496, 21.021], [-10.123, 18.911, 20.81], [-7.19, 23.156, 21.072], [-2.448, 12.51, 23.129], [0.491, 16.61, 23.092], [-4.778, 14.24, 23.147], [-1.841, 18.317, 23.153], [-7.122, 15.794, 23.155], [-4.218, 19.914, 23.1], [-9.417, 17.452, 23.071], [-6.527, 21.562, 23.121], [-11.709, 19.122, 23.06], [-8.862, 23.233, 23.183], [0.2, 13.732, 23.064], [3.159, 17.881, 22.988], [-2.118, 15.396, 23.066], [0.793, 19.532, 23.117], [-4.495, 17.094, 23.07], [-1.558, 21.205, 23.087], [-6.838, 18.713, 22.972], [-3.886, 22.861, 23.062], [-9.144, 20.338, 23.156], [-6.19, 24.528, 23.036], [-1.481, 13.847, 25.382], [1.442, 17.982, 25.382], [-3.82, 15.501, 25.382], [-0.897, 19.636, 25.382], [-6.16, 17.155, 25.382], [-3.236, 21.29, 25.382], [-8.499, 18.809, 25.382], [-5.575, 22.944, 25.382], [-10.838, 20.463, 25.382], [-7.914, 24.598, 25.382], [1.15, 15.088, 25.382], [4.074, 19.223, 25.382], [-1.189, 16.742, 25.382], [1.735, 20.877, 25.382], [-3.528, 18.396, 25.382], [-0.604, 22.531, 25.382], [-5.867, 20.05, 25.382], [-2.943, 24.185, 25.382], [-8.206, 21.704, 25.382], [-5.282, 25.839, 25.382], [-0.535, 15.186, 27.69], [2.389, 19.32, 27.69], [-2.874, 16.84, 27.69], [0.05, 20.974, 27.69], [-5.213, 18.494, 27.69], [-2.29, 22.628, 27.69], [-7.552, 20.148, 27.69], [-4.629, 24.282, 27.69], [-9.892, 21.802, 27.69], [-6.968, 25.936, 27.69], [-0.828, 12.291, 27.69], [2.096, 16.426, 27.69], [-3.167, 13.945, 27.69], [-0.243, 18.08, 27.69], [-5.506, 15.599, 27.69], [-2.582, 19.734, 27.69], [-7.845, 17.253, 27.69], [-4.921, 21.388, 27.69], [-10.184, 18.907, 27.69], [-7.26, 23.042, 27.69]]}, "notes_on_the_results": {"known_limit": "The size of a negative barrier is unsure. Such a value says only that this method finds no barrier, with r²SCAN+rVV10's Fermi level above even HSE06's bulk conduction edge. Electrons can then enter the ceramic and bend its bands over 1 to 3 nm, so the value depends on the depth at which it's read, which here is the middle of a thin slab. On TiO₂ and titanates, and less so on NaTaO₃ and WO₃, a negative value may come more from the line-up than from bending, as it depends on which atoms place the edge. Which atoms place the edge correctly wasn't established.", "warnings": ["This interface has reacted: the film has pulled 3 O out of place, breaking each one's shortest bond to the ceramic. So these works are not those of an intact interface.", "The ceramic's top, from which the height is taken, is at its highest O, and 1.57 Å above the bare face's. Of the atoms in its outer 1 Å, 8 of 12 O have risen by 0.14 to 1.65 Å, 5 of 8 In have risen by 0.12 to 0.27 Å and 1 of 12 O has sunk by 0.14 Å. The rest have kept their heights within 0.1 Å.", "Relaxed from where they part, the two sides would give 3.50 J/m². The work to part is less, since a side lies lower when it's relaxed as it was first made.", "The ceramic itself would cleave for less than the work of adhesion, at 3.06 J/m².", "In every placing that PET-MAD tried, some atom left its layer, so this interface is not abrupt.", "By PET-MAD's energies of known phases, these two would react, by 0.85 eV an atom. This is their contact before any new phase has grown."]}, "run_times": ["search of a film's placings with PET-MAD (240 atoms): 406 s on 16 vCPUs (AMD EPYC).", "r²SCAN+rVV10 relaxation of a slab (240 atoms): 430 s on 60 vCPUs (Intel Xeon).", "r²SCAN+rVV10 relaxation of a slab, 6 runs (80 to 160 atoms): 78 to 4,354 s each on 16 vCPUs (AMD EPYC, Intel Xeon).", "r²SCAN+rVV10 levels of a slab (240 atoms): 80 s on 60 vCPUs (AMD EPYC)."]}